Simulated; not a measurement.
{"formula": "BaPd12Si6", "space_group": "R-3m", "property": "relaxed structure and formation energy", "method": {"name": "r²SCAN", "program": "dft", "known_error": "On alloys and other crystals with few anions or none in our tests, it missed measured formation enthalpies by 0.05 eV per atom and volumes by 1.5% on average. Its competing phases and elements may have used any of our builds. Put on one zero, their energies agreed within 0.13 meV per atom in nine of ten, but about one magnetic run in fifty ended in another state."}, "notes": ["A learned potential took the relaxation's first steps, and DFT finished it. No distortion of lower symmetry was looked for, except any that an order of spins or orbitals brings, so the crystal may be unstable against one.", "The hull is built from a list of measured and predicted phases of these elements, in the same method. Most of those were relaxed by a learned potential and then loosely by DFT, which in a few left the potential's cell as it was.", "In our tests the cohesive energies of 22 transition metals missed by 0.4 eV per atom on average, and a compound carries its elements' errors in proportion.", "The states at the Fermi level are averaged over about 0.1 eV.", "A label such as Pd1 counts that element's sites, in the structure's order.", "The formation energy is relative to bcc Ba, fcc Pd (ferromagnetic in r²SCAN, unlike the real metal; the moments lower that metal by about 10 meV per Pd atom) and diamond Si.", "Our list of phases has no other structure of this formula, so none was compared."], "values": {"formation_energy_eV_per_atom": -0.691, "energy_above_hull_meV_per_atom": 10, "cohesive_energy_eV_per_atom": 4.86, "band_gap_eV": 0.0, "states_at_fermi_level_per_eV_per_atom": 0.46, "unenhanced_sommerfeld_coefficient_mJ_per_K2_per_mol_of_atoms": 1.09, "density_g_per_cm3": 8.43, "volume_Å3_per_atom": 16.41, "magnetic_order": "none", "dimensions_of_bonding": 3, "is_polar": false, "nearest_neighbours_Å": {"Pd–Si": 2.39, "Ba–Pd": 3.55}, "neighbours": {"Ba": "18 Pd (6 at 3.55 and 12 at 3.83 Å) and 6 Si at 3.73 Å [6 more Si at 4.31 Å]", "Pd1": "4 Si (2 at 2.40 and 2 at 2.45 Å), 7 Pd at 2.88 to 3.03 Å and 2 Ba at 3.83 Å", "Pd2": "3 Si (1 at 2.39 and 2 at 2.47 Å), 9 Pd at 2.88 to 3.09 Å and 1 Ba at 3.55 Å [1 more Si at 3.25 Å]", "Si": "7 Pd at 2.39 to 2.47 Å, 2 Si at 3.42 Å and 1 Ba at 3.73 Å [1 more Pd at 3.25 Å]"}, "lowest_mixture_of_other_formulas": [{"formula": "Pd2Si", "space_group": "P-62m", "share_of_atoms": 0.632, "formation_energy_eV_per_atom": -0.683, "structure_is_from": "the Materials Project"}, {"formula": "BaPd5Si3", "space_group": "Cmcm", "share_of_atoms": 0.237, "formation_energy_eV_per_atom": -0.736, "structure_is_from": "Alexandria"}, {"formula": "BaPd3Si", "space_group": "I4_1md", "share_of_atoms": 0.132, "formation_energy_eV_per_atom": -0.724, "structure_is_by_analogy": true}], "energy_above_that_mixture_meV_per_atom": 10}, "structure": {"cell": {"a": 11.266, "c": 8.511}, "sites": [["Ba", "3a", 0, 0, 0], ["Pd", "18g", 0.3719, 0, 0.5], ["Pd", "18h", 0.0916, 0.9084, 0.3601], ["Si", "18h", 0.1437, 0.8563, 0.6147]], "relaxed_in": "r²SCAN", "before_relaxation": {"source": "a calculated one from the Alexandria database", "space_group": "R-3m", "cell": {"a": 11.345, "c": 8.596}, "sites": [["Ba", "3a", 0, 0, 0], ["Pd", "18g", 0.3722, 0, 0.5], ["Pd", "18h", 0.0908, 0.9092, 0.3595], ["Si", "18h", 0.144, 0.856, 0.6138]]}}, "notes_on_the_results": {"notes": ["The relaxed crystal is itself among the listed phases, one from Alexandria.", "No lower state came from starting with parallel spins."]}, "run_times": {"relaxation_and_ground_state": ["The learned potential PET-MAD, first guess at the structure, which DFT may not use (19 atoms): 10 s on 4 vCPUs (AMD EPYC).", "r²SCAN single point, 4 runs (19 atoms): from 17 s (100 k-points, light settings) to 33 s (100 k-points, spin-polarised, light settings) on 4 vCPUs (Intel Xeon), summing to 1.8 min.", "r²SCAN single point (19 atoms, 7×7×7 k-mesh): 12 s on 16 vCPUs (AMD EPYC).", "r²SCAN relaxation (19 atoms, 175 k-points, 5 steps): 17 s on 16 vCPUs (AMD EPYC).", "r²SCAN single point with band energies (19 atoms, 175 k-points, bands at 94 k-points): 12 s on 16 vCPUs (AMD EPYC).", "Together these used 19 vCPU-minutes."]}}